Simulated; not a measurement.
{"series": "dissociative adsorption, as the site's atoms change (reaction: SiH₃CH₃(g) → SiH₂CH₃* + H*; crystal: Ge; face: (001)-2×1; cover of the other sites: none; site: neighbouring atoms of two dimers in one row)", "what_changes": "the site's atoms", "about": "These values are gathered from the members' own records, and the series may have further members that aren't given here. A pair of members is compared in the methods that have both. The methods disagree on it if two put it in opposite orders, each by more than any stated margin, and it's otherwise too close to tell if one is within that margin. Signs are counted likewise. A percentage is null where the mean size is within the margin. Agreement between methods doesn't show that they're right.", "quantities": [{"quantity": "the barrier from the lowest earlier minimum on the surface to the saddle, in eV", "methods_and_checks": ["Plane-wave PAW DFT on slabs in the DFT code, with no zero-point terms. A learned potential proposed the structures, r²SCAN+rVV10 converged them, and any other method is a single point on those. This sort of step missed our check against measurements. Against 3 measured activation energies of hydrides' and HCl's sticking on Si(001) and Ge(001), with zero-point terms added and the lowest of our mechanisms for each, r²SCAN+rVV10 was off by 0.33 eV on average (98% of their mean size), and too low in each. On the same structures the error was 0.26 eV (77%) in HSE06-D3(BJ), 0.21 eV (62%) in rev-vdW-DF2, 0.19 eV (57%) in RPBE. An apparent activation energy of sticking is only a rough measure of the saddle's energy from the gas. RPBE has no dispersion term, so can put a state that dispersion binds, as it does a large adsorbed molecule, far too high. The methods' agreement is therefore also counted without it."], "members": [{"member": "at neighbouring atoms of two dimers in one row (bare Ge and bare Ge)", "r²SCAN+rVV10": 0.63, "HSE06-D3(BJ)": 0.73, "rev-vdW-DF2": 0.65, "RPBE": 0.69}, {"member": "at neighbouring atoms of two dimers in one row (bare Ge and bare Sn)", "r²SCAN+rVV10": 0.78, "HSE06-D3(BJ)": 0.93, "rev-vdW-DF2": 0.78, "RPBE": 0.63}], "agreement": {"margin": 0.03, "all methods but RPBE": {"on_each_member's_sign": {"agree": 2, "disagree": 0}, "on_each_pair's_order": {"agree": 1, "disagree": 0}}, "all methods": {"on_each_member's_sign": {"agree": 2, "disagree": 0}, "on_each_pair's_order": {"agree": 0, "disagree": 1}}, "HSE06-D3(BJ) against r²SCAN+rVV10": {"on_each_member's_sign": {"agree": 2, "disagree": 0}, "on_each_pair's_order": {"agree": 1, "disagree": 0}, "mean_difference": 0.125, "mean_absolute_difference_as_percent_of_the_mean_size": 17.7, "mean_absolute_difference_in_changes_between_members_as_percent_of_their_mean_size": 33.3}, "rev-vdW-DF2 against r²SCAN+rVV10": {"on_each_member's_sign": {"agree": 2, "disagree": 0}, "on_each_pair's_order": {"agree": 1, "disagree": 0}, "mean_difference": 0.01, "mean_absolute_difference_as_percent_of_the_mean_size": 1.4, "mean_absolute_difference_in_changes_between_members_as_percent_of_their_mean_size": 13.3}, "RPBE against r²SCAN+rVV10": {"on_each_member's_sign": {"agree": 2, "disagree": 0}, "on_each_pair's_order": {"agree": 0, "disagree": 1}, "mean_difference": -0.045, "mean_absolute_difference_as_percent_of_the_mean_size": 14.9, "mean_absolute_difference_in_changes_between_members_as_percent_of_their_mean_size": 140.0}}}, {"quantity": "the largest rise on the whole way from the reactants to the products, any desorption included, in eV", "methods_and_checks": ["Plane-wave PAW DFT on slabs in the DFT code, with no zero-point terms. A learned potential proposed the structures, r²SCAN+rVV10 converged them, and any other method is a single point on those. This sort of step missed our check against measurements. Against 3 measured activation energies of hydrides' and HCl's sticking on Si(001) and Ge(001), with zero-point terms added and the lowest of our mechanisms for each, r²SCAN+rVV10 was off by 0.33 eV on average (98% of their mean size), and too low in each. On the same structures the error was 0.26 eV (77%) in HSE06-D3(BJ), 0.21 eV (62%) in rev-vdW-DF2, 0.19 eV (57%) in RPBE. An apparent activation energy of sticking is only a rough measure of the saddle's energy from the gas. RPBE has no dispersion term, so can put a state that dispersion binds, as it does a large adsorbed molecule, far too high. The methods' agreement is therefore also counted without it."], "members": [{"member": "at neighbouring atoms of two dimers in one row (bare Ge and bare Ge)", "r²SCAN+rVV10": 0.63, "HSE06-D3(BJ)": 0.73, "rev-vdW-DF2": 0.65, "RPBE": 0.78}, {"member": "at neighbouring atoms of two dimers in one row (bare Ge and bare Sn)", "r²SCAN+rVV10": 0.78, "HSE06-D3(BJ)": 0.93, "rev-vdW-DF2": 0.78, "RPBE": 0.92}], "agreement": {"margin": 0.03, "all methods but RPBE": {"on_each_member's_sign": {"agree": 2, "disagree": 0}, "on_each_pair's_order": {"agree": 1, "disagree": 0}}, "all methods": {"on_each_member's_sign": {"agree": 2, "disagree": 0}, "on_each_pair's_order": {"agree": 1, "disagree": 0}}, "HSE06-D3(BJ) against r²SCAN+rVV10": {"on_each_member's_sign": {"agree": 2, "disagree": 0}, "on_each_pair's_order": {"agree": 1, "disagree": 0}, "mean_difference": 0.125, "mean_absolute_difference_as_percent_of_the_mean_size": 17.7, "mean_absolute_difference_in_changes_between_members_as_percent_of_their_mean_size": 33.3}, "rev-vdW-DF2 against r²SCAN+rVV10": {"on_each_member's_sign": {"agree": 2, "disagree": 0}, "on_each_pair's_order": {"agree": 1, "disagree": 0}, "mean_difference": 0.01, "mean_absolute_difference_as_percent_of_the_mean_size": 1.4, "mean_absolute_difference_in_changes_between_members_as_percent_of_their_mean_size": 13.3}, "RPBE against r²SCAN+rVV10": {"on_each_member's_sign": {"agree": 2, "disagree": 0}, "on_each_pair's_order": {"agree": 1, "disagree": 0}, "mean_difference": 0.145, "mean_absolute_difference_as_percent_of_the_mean_size": 20.6, "mean_absolute_difference_in_changes_between_members_as_percent_of_their_mean_size": 6.7}}}, {"quantity": "the saddle's energy from the gas, in eV", "methods_and_checks": ["Plane-wave PAW DFT on slabs in the DFT code, with no zero-point terms. A learned potential proposed the structures, r²SCAN+rVV10 converged them, and any other method is a single point on those. This sort of step missed our check against measurements. Against 3 measured activation energies of hydrides' and HCl's sticking on Si(001) and Ge(001), with zero-point terms added and the lowest of our mechanisms for each, r²SCAN+rVV10 was off by 0.33 eV on average (98% of their mean size), and too low in each. On the same structures the error was 0.26 eV (77%) in HSE06-D3(BJ), 0.21 eV (62%) in rev-vdW-DF2, 0.19 eV (57%) in RPBE. An apparent activation energy of sticking is only a rough measure of the saddle's energy from the gas. RPBE has no dispersion term, so can put a state that dispersion binds, as it does a large adsorbed molecule, far too high. The methods' agreement is therefore also counted without it."], "members": [{"member": "at neighbouring atoms of two dimers in one row (bare Ge and bare Ge)", "r²SCAN+rVV10": 0.15, "HSE06-D3(BJ)": 0.14, "rev-vdW-DF2": 0.25, "RPBE": 0.78}, {"member": "at neighbouring atoms of two dimers in one row (bare Ge and bare Sn)", "r²SCAN+rVV10": 0.28, "HSE06-D3(BJ)": 0.3, "rev-vdW-DF2": 0.41, "RPBE": 0.92}], "agreement": {"margin": 0.03, "all methods but RPBE": {"on_each_member's_sign": {"agree": 2, "disagree": 0}, "on_each_pair's_order": {"agree": 1, "disagree": 0}}, "all methods": {"on_each_member's_sign": {"agree": 2, "disagree": 0}, "on_each_pair's_order": {"agree": 1, "disagree": 0}}, "HSE06-D3(BJ) against r²SCAN+rVV10": {"on_each_member's_sign": {"agree": 2, "disagree": 0}, "on_each_pair's_order": {"agree": 1, "disagree": 0}, "mean_difference": 0.005, "mean_absolute_difference_as_percent_of_the_mean_size": 7.0, "mean_absolute_difference_in_changes_between_members_as_percent_of_their_mean_size": 23.1}, "rev-vdW-DF2 against r²SCAN+rVV10": {"on_each_member's_sign": {"agree": 2, "disagree": 0}, "on_each_pair's_order": {"agree": 1, "disagree": 0}, "mean_difference": 0.115, "mean_absolute_difference_as_percent_of_the_mean_size": 53.5, "mean_absolute_difference_in_changes_between_members_as_percent_of_their_mean_size": 23.1}, "RPBE against r²SCAN+rVV10": {"on_each_member's_sign": {"agree": 2, "disagree": 0}, "on_each_pair's_order": {"agree": 1, "disagree": 0}, "mean_difference": 0.635, "mean_absolute_difference_as_percent_of_the_mean_size": 295.3, "mean_absolute_difference_in_changes_between_members_as_percent_of_their_mean_size": 7.7}}}, {"quantity": "the adsorption energy, in eV", "methods_and_checks": ["Plane-wave PAW DFT on slabs in the DFT code, with no zero-point terms. A learned potential proposed the structures, r²SCAN+rVV10 converged them, and any other method is a single point on those. This sort of step missed our check against measurements. Against 3 measured activation energies of hydrides' and HCl's sticking on Si(001) and Ge(001), with zero-point terms added and the lowest of our mechanisms for each, r²SCAN+rVV10 was off by 0.33 eV on average (98% of their mean size), and too low in each. On the same structures the error was 0.26 eV (77%) in HSE06-D3(BJ), 0.21 eV (62%) in rev-vdW-DF2, 0.19 eV (57%) in RPBE. An apparent activation energy of sticking is only a rough measure of the saddle's energy from the gas. RPBE has no dispersion term, so can put a state that dispersion binds, as it does a large adsorbed molecule, far too high. The methods' agreement is therefore also counted without it."], "members": [{"member": "at neighbouring atoms of two dimers in one row (bare Ge and bare Ge)", "r²SCAN+rVV10": -0.48, "HSE06-D3(BJ)": -0.58, "rev-vdW-DF2": -0.4, "RPBE": 0.09}, {"member": "at neighbouring atoms of two dimers in one row (bare Ge and bare Sn)", "r²SCAN+rVV10": -0.49, "HSE06-D3(BJ)": -0.64, "rev-vdW-DF2": -0.37, "RPBE": 0.29}], "agreement": {"margin": 0.03, "all methods but RPBE": {"on_each_member's_sign": {"agree": 2, "disagree": 0}, "on_each_pair's_order": {"agree": 0, "disagree": 0, "too_close_to_tell": 1}}, "all methods": {"on_each_member's_sign": {"agree": 0, "disagree": 2}, "on_each_pair's_order": {"agree": 0, "disagree": 1}}, "HSE06-D3(BJ) against r²SCAN+rVV10": {"on_each_member's_sign": {"agree": 2, "disagree": 0}, "on_each_pair's_order": {"agree": 0, "disagree": 0, "too_close_to_tell": 1}, "mean_difference": -0.125, "mean_absolute_difference_as_percent_of_the_mean_size": 25.8, "mean_absolute_difference_in_changes_between_members_as_percent_of_their_mean_size": null}, "rev-vdW-DF2 against r²SCAN+rVV10": {"on_each_member's_sign": {"agree": 2, "disagree": 0}, "on_each_pair's_order": {"agree": 0, "disagree": 0, "too_close_to_tell": 1}, "mean_difference": 0.1, "mean_absolute_difference_as_percent_of_the_mean_size": 20.6, "mean_absolute_difference_in_changes_between_members_as_percent_of_their_mean_size": null}, "RPBE against r²SCAN+rVV10": {"on_each_member's_sign": {"agree": 0, "disagree": 2}, "on_each_pair's_order": {"agree": 0, "disagree": 0, "too_close_to_tell": 1}, "mean_difference": 0.675, "mean_absolute_difference_as_percent_of_the_mean_size": 139.2, "mean_absolute_difference_in_changes_between_members_as_percent_of_their_mean_size": null}}}, {"quantity": "the reaction energy, in eV", "methods_and_checks": ["Plane-wave PAW DFT on slabs in the DFT code, with no zero-point terms. A learned potential proposed the structures, r²SCAN+rVV10 converged them, and any other method is a single point on those. This sort of step missed our check against measurements. Against 3 measured activation energies of hydrides' and HCl's sticking on Si(001) and Ge(001), with zero-point terms added and the lowest of our mechanisms for each, r²SCAN+rVV10 was off by 0.33 eV on average (98% of their mean size), and too low in each. On the same structures the error was 0.26 eV (77%) in HSE06-D3(BJ), 0.21 eV (62%) in rev-vdW-DF2, 0.19 eV (57%) in RPBE. An apparent activation energy of sticking is only a rough measure of the saddle's energy from the gas. RPBE has no dispersion term, so can put a state that dispersion binds, as it does a large adsorbed molecule, far too high. The methods' agreement is therefore also counted without it."], "members": [{"member": "at neighbouring atoms of two dimers in one row (bare Ge and bare Ge)", "r²SCAN+rVV10": -1.44, "HSE06-D3(BJ)": -1.5, "rev-vdW-DF2": -1.09, "RPBE": -0.58}, {"member": "at neighbouring atoms of two dimers in one row (bare Ge and bare Sn)", "r²SCAN+rVV10": -1.06, "HSE06-D3(BJ)": -1.12, "rev-vdW-DF2": -0.72, "RPBE": -0.26}], "agreement": {"margin": 0.03, "all methods but RPBE": {"on_each_member's_sign": {"agree": 2, "disagree": 0}, "on_each_pair's_order": {"agree": 1, "disagree": 0}}, "all methods": {"on_each_member's_sign": {"agree": 2, "disagree": 0}, "on_each_pair's_order": {"agree": 1, "disagree": 0}}, "HSE06-D3(BJ) against r²SCAN+rVV10": {"on_each_member's_sign": {"agree": 2, "disagree": 0}, "on_each_pair's_order": {"agree": 1, "disagree": 0}, "mean_difference": -0.06, "mean_absolute_difference_as_percent_of_the_mean_size": 4.8, "mean_absolute_difference_in_changes_between_members_as_percent_of_their_mean_size": 0.0}, "rev-vdW-DF2 against r²SCAN+rVV10": {"on_each_member's_sign": {"agree": 2, "disagree": 0}, "on_each_pair's_order": {"agree": 1, "disagree": 0}, "mean_difference": 0.345, "mean_absolute_difference_as_percent_of_the_mean_size": 27.6, "mean_absolute_difference_in_changes_between_members_as_percent_of_their_mean_size": 2.6}, "RPBE against r²SCAN+rVV10": {"on_each_member's_sign": {"agree": 2, "disagree": 0}, "on_each_pair's_order": {"agree": 1, "disagree": 0}, "mean_difference": 0.83, "mean_absolute_difference_as_percent_of_the_mean_size": 66.4, "mean_absolute_difference_in_changes_between_members_as_percent_of_their_mean_size": 15.8}}}]}